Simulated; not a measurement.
{"formula": "Nd2Co2SiC", "space_group": "Immm", "property": "magnetic ordering temperature, exchange couplings and magnons", "method": {"name": "r²SCAN linear response, with a classical Monte Carlo", "program": "Our DFT code and UppASD 6.0.2"}, "notes": ["The spins are turned slightly, with all the electrons free to relax, and the energy is mapped on E = −Σ J e·e over pairs of unit vectors, so a positive J favours parallel spins.", "The model leaves out anisotropy, which can hold a collinear order against a small gain.", "The Curie–Weiss temperature is much rougher than an ordering temperature, and can have the wrong sign where couplings compete.", "A coupling's neighbours are the number of such pairs that an atom of its first site has, on average.", "The remaining notes are on the crystal's structure and ground state.", "Nd is calculated as trivalent, with its 4f electrons held in the core, so their moment and levels are left out. Its PAW file is pslibrary's, regenerated with an added f projector that was set by agreement with VASP.", "r²SCAN can give a metal moments that are too large, or that the real one lacks, and can choose the wrong order."], "caution": "Some of these results are doubtful; see the notes after them.", "structure": {"cell": {"a": 3.895, "b": 6.057, "c": 9.023}, "sites": [["Nd", "4i", 0, 0, 0.3091], ["Co", "4g", 0, 0.2069, 0], ["Si", "2b", 0, 0.5, 0.5], ["C", "2d", 0.5, 0, 0.5]], "relaxed_in": "r²SCAN", "starting_structure": "a measured one from the Crystallography Open Database"}, "values": {"neel_temperature_without_4f_moments_K": null, "mean_field_temperature_without_4f_moments_K": null, "curie_weiss_temperature_without_4f_moments_K": -67, "model_keeps_the_order": false, "magnon_bandwidth_meV": null, "mean_spins_with_what_they_induce_μB": {"Co": 0.71}, "chief_couplings": [{"pair": "Co–Co", "distance_Å": 2.51, "neighbours": 1, "spins": "opposed", "J_meV": 8.3}, {"pair": "Co–Co", "distance_Å": 3.55, "neighbours": 1, "spins": "parallel", "J_meV": 2.3}, {"pair": "Co–Co", "distance_Å": 3.9, "neighbours": 2, "spins": "opposed", "J_meV": -17.7}, {"pair": "Co–Co", "distance_Å": 4.63, "neighbours": 2, "spins": "parallel", "J_meV": 7.3}, {"pair": "Co–Co", "distance_Å": 5.27, "neighbours": 1, "spins": "opposed", "J_meV": -3.5}, {"pair": "Co–Co", "distance_Å": 5.27, "neighbours": 1, "spins": "opposed", "J_meV": -2.6}, {"pair": "Co–Co", "distance_Å": 5.77, "neighbours": 4, "spins": "opposed", "J_meV": -1.8}, {"pair": "Co–Co", "distance_Å": 5.77, "neighbours": 4, "spins": "parallel", "J_meV": 0.2}, {"pair": "Co–Co", "distance_Å": 7.2, "neighbours": 4, "spins": "parallel", "J_meV": 3.4}, {"pair": "Co–Co", "distance_Å": 8.18, "neighbours": 2, "spins": "opposed", "J_meV": -1.7}]}, "ground_state": {"method": "r²SCAN", "program": "our DFT code", "energy_above_hull_meV_per_atom": 0, "magnetic_order_without_4f_moments": "antiferromagnetic"}, "notes_on_the_results": {"notes": ["In this calculation it is a metal. The 4f spins of Nd are left out, since those electrons are held in the core. So these results are for the other spins alone. In the real crystal the 4f spins couple to those, which can change the order, its temperature and its magnons, most where the other spins' own couplings are weak.", "All of one atom's couplings add up to: Co +68.7 meV. In such a sum each counts as positive where it favours this order. The model fades them out between 12 and 24 Å, and each sum is of the faded ones, though the chief couplings are given whole. In the model, parallel spins lie 43 meV per spin above this order, with the structure held.", "Cooled in UppASD, the model ends in a spiral or canted state, 0.34 meV per spin below this order. That gain is 1.0% of the cooled state's energy. In that state the Co–Co pairs at 5.77 Å that are opposed in this order have a mean cosine of 0.00, and the Co–Co pairs at 5.77 Å that are parallel in this order have a mean cosine of 0.00.", "In a classical Monte Carlo (UppASD) the cooled state orders at 174 K, against 265 K in mean field. Since that state isn't the collinear order that was calculated, neither of its temperatures is given as a value. Couplings from small turns may not hold so far from the calculated order, so they suggest only that turning some spins would lower it. In one direction its order has next to no stiffness, since its layers or chains are hardly coupled or since couplings cancel, and a lone layer or chain of such spins never quite orders. So the Monte Carlo's figure is only an estimate: the temperature at which the order spreads across the finite sample that was simulated, or across one of its layers. Whether and where the real crystal orders would depend on its anisotropy and on quantum fluctuations, which are left out.", "The response is on a k-mesh of 567 points, with a smearing of 0.1 eV.", "A metal's distant couplings converge slowly. In our test on 142 metals of up to 16 atoms, by the force theorem, a k-mesh 1.5 times as fine, with the couplings faded out by 36 Å, changed the mean-field temperature by a median 1%. It changed those stiffnesses and magnon speeds that we would give as values by a median 3%, and one in ten by over 14%, and it reversed the order's stability against small turns in 9 of the metals."]}, "run_times": {"this_property": ["Our DFT code, r²SCAN single point (12 atoms, 84 k-points, spin-polarised, light settings): 17 s on 4 vCPUs (AMD EPYC).", "Our DFT code, r²SCAN single point with exchange couplings (12 atoms, 567 k-points, spin-polarised): 29 min on 16 vCPUs (Intel Xeon).", "UppASD, classical Heisenberg Monte Carlo temperature scan with the model's ground state and spin waves (4 spins and 2,216 couplings per cell, supercells of some thousands of spins): 10 min on 2 vCPUs (AMD EPYC).", "Together these used 8.0 vCPU-hours."]}}